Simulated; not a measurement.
{"formula": "LaFe10Si2", "space_group": "Immm", "property": "Bader charges", "method": {"name": "r²SCAN, with Bader's analysis of the density", "program": "our DFT code", "known_error": "In our tests on over 100 crystals, our DFT code's and VASP's mean charges of an element differed by 0.01 e in the median, and by about 0.3 e at most, in perchlorates, where our DFT code's match a calculation with all the electrons."}, "notes": ["Sites are numbered by element in the order of the structure's list, and are given only where an element's atoms differ by 0.05 e or more.", "A Bader charge is not an oxidation state: in a salt it's usually smaller, and in an alloy it also counts how the atoms share the space.", "Our own script averages the atoms' charges, and gives any maximum of the density on a bond between two like atoms of a non-metal or metalloid to those atoms.", "Electrons between the atoms, as in an electride, count as an atom's unless the density has a maximum there.", "The remaining notes are on the crystal's structure and ground state.", "r²SCAN puts the magnetic metals Cr, Fe and Co too low in energy beside many of their compounds, so one that has been made can seem unstable, most of all where that element is among its competing phases.", "r²SCAN can give a metal moments that are too large, or that the real one lacks, and can choose the wrong order."], "structure": {"cell": {"a": 4.766, "b": 8.51, "c": 8.6}, "sites": [["La", "2a", 0, 0, 0], ["Fe", "4g", 0, 0.3583, 0], ["Fe", "4h", 0, 0.2746, 0.5], ["Fe", "4i", 0, 0, 0.3615], ["Fe", "8k", 0.25, 0.25, 0.25], ["Si", "4j", 0.5, 0, 0.2428]], "relaxed_in": "r²SCAN", "starting_structure": "a guess, made by putting other elements into another crystal's structure, and relaxing or resizing it with learned potentials"}, "values": {"mean_charges_e": {"La": 1.35, "Fe": -0.01, "Si": -0.6}, "charges_of_unlike_sites_e": {"Fe1": 0.1, "Fe2": -0.03, "Fe3": 0.17, "Fe4": -0.15}, "mean_basin_volumes_Å3": {"La": 19.1, "Fe": 12.4, "Si": 15.8}}, "ground_state": {"method": "r²SCAN", "program": "our DFT code", "energy_above_hull_meV_per_atom": 79, "magnetic_order": "ferromagnetic"}, "run_times": {"this_property": ["Our DFT code, r²SCAN single point with Bader charges (13 atoms, 540 k-points, spin-polarised): 50 s on 16 vCPUs (AMD EPYC)."]}}